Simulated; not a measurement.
{"material": "monolayer arsenene on Pt(111)", "family": "contacts to monolayer semiconductors", "design": {"channel": "arsenene", "contact": "Pt", "face": null}, "system": "monolayer arsenene on Pt(111)", "channel": "arsenene", "contact": "Pt", "contact_structure": "fcc", "contact_face": "(111)", "method": "One unstrained sheet on a slab of the contact, relaxed in r²SCAN+rVV10 by our DFT code, with 0.1 eV of Gaussian smearing, from a structure that the learned potential PET-MAD had chosen and relaxed. The free sheet's HSE06 band edges, with spin–orbit shifts from r²SCAN in VASP, are placed by the electrostatic potential at the sheet's innermost atoms. The values are the cells' weighted mean.", "check_against_measurements": {"summary": "Against published spectra of 18 monolayers on clean conductors (such as those of Bruix et al.), hole barriers were 0.20 eV off (root mean square, and 0.64 at worst), and the change from one channel to another 0.13 eV off, while three monolayer transistors' electron barriers (Xing et al. and Liu et al.) were 0.16 to 0.63 eV under the calculated ones. The change from one contact to another is much less sure: in those spectra it was 0.23 eV off, no better than predicting no change (0.20), and in devices, mostly of thicker flakes that were calculated as one sheet, it was 0.34 eV off against 0.42, a gain that rests on one laboratory's series, with only 5 of 14 large calculated changes measured at half their size or more. One more measured contact gave no result, as its relaxation didn't settle. A later comparison, with one spectrum each of MoSSe, WSSe, PtTe₂, phosphorene, arsenene and PbI₂ (such as that of Sakano et al.), was worse: their hole barriers were 0.38 eV off (0.73 for phosphorene), and a change of channel 0.41 eV, against 0.73 for predicting none. Beyond those, only the dichalcogenides of Mo and W, PtSe₂, InSe and GaSe were compared. The other properties, the metallic compounds and most of the other contacts weren't.", "properties": {"electron barrier": {"bar": "missed, with an error of 0.23 eV in a change of contact in spectra, against 0.20 for predicting no change, though it met the bar in devices and, over all the spectra, for a change of channel", "least_change_taken_as_resolved": "0.45 eV"}, "hole barrier": {"bar": "missed, with an error of 0.23 eV in a change of contact in spectra, against 0.20 for predicting no change, though it met the bar in devices and, over all the spectra, for a change of channel", "least_change_taken_as_resolved": "0.45 eV"}}, "failed": {"a barrier's change between two contacts, against spectra": "an error in a change of 0.23 eV, against a bar of 0.40 and 0.20 for predicting no change, though it beat that against devices"}}, "limits": "This is an ideal, clean and static contact to an undoped sheet, unlike a metal that is evaporated straight onto one. The free sheet's edges are moved rigidly, which leaves out the contact's screening of the gap and the mixing of their states. Barriers read from transistors can be far lower. Only pure Fe, Co and Ni have spin, and no charge density wave is looked for, though a contact's free top layer can relax into one. The sheet can shift one thin slab's work function by up to about 0.3 eV.", "caution": "Some of these results are doubtful; see the notes after them.", "definitions": "The electron barrier is the sheet's conduction edge less the Fermi level, and the hole barrier the Fermi level less its valence edge. The spacing is between the two facing planes of atoms. The work of separation parts the two without letting either relax.", "free_sheet": {"structure": "buckled honeycomb", "lattice_A": [3.559, 3.559], "ionisation_energy_eV": 5.683, "electron_affinity_eV": 3.578}, "values": {"electron_barrier_eV": 0.907, "hole_barrier_eV": 1.198, "work_function_of_slab_underside_eV": 5.901, "vacuum_level_change_on_adding_sheet_eV": -1.213, "rigid_work_of_separation_J_per_m2": 1.872, "spacing_between_outer_planes_A": 2.236}, "cells": [{"contact_thickness": "4 planes", "contact_strains": [-0.0205, -0.0205], "area_A2": 76.8, "weight": 0.5, "values": {"electron_barrier_eV": 0.938, "hole_barrier_eV": 1.167, "work_function_of_slab_underside_eV": 5.924, "vacuum_level_change_on_adding_sheet_eV": -1.213, "rigid_work_of_separation_J_per_m2": 1.819, "spacing_between_outer_planes_A": 2.249}, "largest_force_eV_per_A": 0.017, "structure_from_learned_potential": {"cell_A": [[-1.78, 9.248, 0.0], [-7.119, -6.165, 0.0], [0.0, 0.0, 24.865]], "symbols": ["As", "As", "As", "As", "As", "As", "As", "As", "As", "As", "As", "As", "As", "As", "Pt", "Pt", "Pt", "Pt", "Pt", "Pt", "Pt", "Pt", "Pt", "Pt", "Pt", "Pt", "Pt", "Pt", "Pt", "Pt", "Pt", "Pt", "Pt", "Pt", "Pt", "Pt", "Pt", "Pt", "Pt", "Pt", "Pt", "Pt", "Pt", "Pt", "Pt", "Pt", "Pt", "Pt", "Pt", "Pt", "Pt", "Pt", "Pt", "Pt", "Pt", "Pt", "Pt", "Pt", "Pt", "Pt", "Pt", "Pt"], "positions_A": [[-5.587, -2.562, 16.283], [-3.844, -1.549, 17.753], [-7.385, 0.583, 16.512], [-5.574, 1.519, 17.855], [-3.86, 0.474, 16.284], [-2.111, 1.562, 17.648], [-5.699, 3.582, 16.511], [-3.802, 4.64, 17.648], [-0.241, 0.457, 16.513], [1.481, 1.594, 17.858], [-2.064, 3.595, 16.136], [-0.289, 4.577, 17.648], [-3.862, 6.706, 16.29], [-2.11, 7.67, 17.865], [0.003, 0.039, 14.185], [-0.908, 4.632, 14.067], [-1.76, 2.068, 14.065], [-2.666, -0.496, 14.15], [-3.543, -3.093, 14.149], [-2.69, 6.691, 14.114], [-3.554, 4.088, 14.067], [-4.446, 1.516, 14.114], [-5.353, -1.036, 14.15], [-6.206, -3.586, 14.111], [-6.192, 3.576, 14.183], [-7.15, 1.008, 14.183], [-7.415, 2.569, 11.74], [-6.526, -2.055, 11.74], [-7.415, -4.624, 11.74], [-1.186, -1.028, 11.74], [-3.856, 5.651, 11.74], [-8.305, 0.0, 11.74], [-2.076, 3.596, 11.74], [-2.966, 1.028, 11.74], [-3.856, -1.541, 11.74], [-4.746, -4.11, 11.74], [-4.746, 3.082, 11.74], [-5.636, 0.514, 11.74], [-5.932, 2.055, 9.383], [-5.042, -2.569, 9.383], [-7.712, 4.11, 9.383], [-1.483, 7.706, 9.383], [-2.373, 5.138, 9.383], [-6.822, -0.514, 9.383], [-0.593, 3.082, 9.383], [-1.483, 0.514, 9.383], [-2.373, -2.055, 9.383], [-5.042, 4.624, 9.383], [-3.263, 2.569, 9.383], [-4.153, 0.0, 9.383], [-4.449, 1.541, 7.0], [-5.339, 6.165, 7.0], [-6.229, 3.596, 7.0], [-7.119, 1.028, 7.0], [-0.89, 4.624, 7.0], [-5.339, -1.028, 7.0], [-6.229, -3.596, 7.0], [0.0, 0.0, 7.0], [-2.67, 6.679, 7.0], [-3.559, 4.11, 7.0], [-1.78, 2.055, 7.0], [-2.67, -0.514, 7.0]]}, "structure_after_dft": {"cell_A": [[-1.78, 9.248, 0.0], [-7.119, -6.165, 0.0], [0.0, 0.0, 24.865]], "symbols": ["As", "As", "As", "As", "As", "As", "As", "As", "As", "As", "As", "As", "As", "As", "Pt", "Pt", "Pt", "Pt", "Pt", "Pt", "Pt", "Pt", "Pt", "Pt", "Pt", "Pt", "Pt", "Pt", "Pt", "Pt", "Pt", "Pt", "Pt", "Pt", "Pt", "Pt", "Pt", "Pt", "Pt", "Pt", "Pt", "Pt", "Pt", "Pt", "Pt", "Pt", "Pt", "Pt", "Pt", "Pt", "Pt", "Pt", "Pt", "Pt", "Pt", "Pt", "Pt", "Pt", "Pt", "Pt", "Pt", "Pt"], "positions_A": [[-5.604, -2.552, 16.258], [-3.85, -1.539, 17.734], [-7.38, 0.576, 16.535], [-5.57, 1.518, 17.868], [-3.848, 0.488, 16.26], [-2.133, 1.568, 17.671], [-5.694, 3.592, 16.534], [-3.795, 4.668, 17.671], [-0.251, 0.461, 16.534], [1.483, 1.607, 17.867], [-2.069, 3.599, 16.134], [-0.278, 4.557, 17.671], [-3.873, 6.694, 16.261], [-2.12, 7.669, 17.868], [0.008, 0.044, 14.163], [-0.915, 4.636, 14.059], [-1.752, 2.074, 14.059], [-2.667, -0.494, 14.134], [-3.539, -3.091, 14.135], [-2.696, 6.694, 14.084], [-3.553, 4.081, 14.06], [-4.444, 1.509, 14.085], [-5.352, -1.037, 14.133], [-6.199, -3.578, 14.084], [-6.19, 3.572, 14.164], [-7.154, 1.01, 14.164], [-7.415, 2.569, 11.719], [-6.526, -2.055, 11.719], [-7.415, -4.624, 11.719], [-1.186, -1.028, 11.719], [-3.856, 5.651, 11.719], [-8.305, 0.0, 11.719], [-2.076, 3.596, 11.719], [-2.966, 1.028, 11.719], [-3.856, -1.541, 11.719], [-4.746, -4.11, 11.719], [-4.746, 3.082, 11.719], [-5.636, 0.514, 11.719], [-5.932, 2.055, 9.389], [-5.042, -2.569, 9.389], [-7.712, 4.11, 9.389], [-1.483, 7.706, 9.389], [-2.373, 5.138, 9.389], [-6.822, -0.514, 9.389], [-0.593, 3.082, 9.389], [-1.483, 0.514, 9.389], [-2.373, -2.055, 9.389], [-5.042, 4.624, 9.389], [-3.263, 2.569, 9.389], [-4.153, 0.0, 9.389], [-4.449, 1.541, 7.041], [-5.339, 6.165, 7.041], [-6.229, 3.596, 7.041], [-7.119, 1.028, 7.041], [-0.89, 4.624, 7.041], [-5.339, -1.028, 7.041], [-6.229, -3.596, 7.041], [0.0, 0.0, 7.041], [-2.67, 6.679, 7.041], [-3.559, 4.11, 7.041], [-1.78, 2.055, 7.041], [-2.67, -0.514, 7.041]]}}, {"contact_thickness": "5 planes", "contact_strains": [-0.0205, -0.0205], "area_A2": 76.8, "weight": 0.5, "values": {"electron_barrier_eV": 0.875, "hole_barrier_eV": 1.23, "work_function_of_slab_underside_eV": 5.879, "vacuum_level_change_on_adding_sheet_eV": -1.212, "rigid_work_of_separation_J_per_m2": 1.926, "spacing_between_outer_planes_A": 2.223}, "largest_force_eV_per_A": 0.022, "structure_from_learned_potential": {"cell_A": [[-1.78, 9.248, 0.0], [-7.119, -6.165, 0.0], [0.0, 0.0, 27.224]], "symbols": ["As", "As", "As", "As", "As", "As", "As", "As", "As", "As", "As", "As", "As", "As", "Pt", "Pt", "Pt", "Pt", "Pt", "Pt", "Pt", "Pt", "Pt", "Pt", "Pt", "Pt", "Pt", "Pt", "Pt", "Pt", "Pt", "Pt", "Pt", "Pt", "Pt", "Pt", "Pt", "Pt", "Pt", "Pt", "Pt", "Pt", "Pt", "Pt", "Pt", "Pt", "Pt", "Pt", "Pt", "Pt", "Pt", "Pt", "Pt", "Pt", "Pt", "Pt", "Pt", "Pt", "Pt", "Pt", "Pt", "Pt", "Pt", "Pt", "Pt", "Pt", "Pt", "Pt", "Pt", "Pt", "Pt", "Pt", "Pt", "Pt"], "positions_A": [[-6.47, 4.054, 18.874], [-4.748, 5.19, 20.219], [-8.293, 7.193, 18.497], [-6.518, 8.173, 20.01], [-4.698, 7.2, 18.645], [-2.958, 8.213, 20.117], [-6.495, 10.346, 18.875], [-4.683, 11.282, 20.217], [-1.197, 7.222, 18.65], [0.556, 8.185, 20.224], [-2.969, 10.235, 18.646], [-1.221, 11.325, 20.009], [-4.809, 13.344, 18.871], [-2.914, 14.404, 20.007], [0.002, 0.016, 16.516], [-0.886, 4.6, 16.429], [-1.777, 2.029, 16.478], [-2.685, -0.523, 16.515], [-3.538, -3.072, 16.474], [-2.654, 6.668, 16.513], [-3.523, 4.089, 16.544], [-4.481, 1.52, 16.547], [-5.359, -1.02, 16.429], [-6.21, -3.584, 16.428], [-6.227, 3.635, 16.546], [-7.139, 1.038, 16.477], [-7.415, 2.569, 14.098], [-6.526, -2.055, 14.098], [-7.415, -4.624, 14.098], [-1.186, -1.028, 14.098], [-3.856, 5.651, 14.098], [-8.305, 0.0, 14.098], [-2.076, 3.596, 14.098], [-2.966, 1.028, 14.098], [-3.856, -1.541, 14.098], [-4.746, -4.11, 14.098], [-4.746, 3.082, 14.098], [-5.636, 0.514, 14.098], [-5.932, 2.055, 11.736], [-5.042, -2.569, 11.736], [-7.712, 4.11, 11.736], [-1.483, 7.706, 11.736], [-2.373, 5.138, 11.736], [-6.822, -0.514, 11.736], [-0.593, 3.082, 11.736], [-1.483, 0.514, 11.736], [-2.373, -2.055, 11.736], [-5.042, 4.624, 11.736], [-3.263, 2.569, 11.736], [-4.153, 0.0, 11.736], [-4.449, 1.541, 9.387], [-5.339, 6.165, 9.387], [-6.229, 3.596, 9.387], [-7.119, 1.028, 9.387], [-0.89, 4.624, 9.387], [-5.339, -1.028, 9.387], [-6.229, -3.596, 9.387], [0.0, 0.0, 9.387], [-2.67, 6.679, 9.387], [-3.559, 4.11, 9.387], [-1.78, 2.055, 9.387], [-2.67, -0.514, 9.387], [-2.966, 1.028, 7.0], [-3.856, 5.651, 7.0], [-4.746, 3.082, 7.0], [-5.636, 0.514, 7.0], [-6.526, -2.055, 7.0], [-3.856, -1.541, 7.0], [-6.526, 5.138, 7.0], [-7.415, 2.569, 7.0], [-8.305, 0.0, 7.0], [-2.076, 3.596, 7.0], [-7.415, -4.624, 7.0], [-2.966, 8.22, 7.0]]}, "structure_after_dft": {"cell_A": [[-1.78, 9.248, 0.0], [-7.119, -6.165, 0.0], [0.0, 0.0, 27.224]], "symbols": ["As", "As", "As", "As", "As", "As", "As", "As", "As", "As", "As", "As", "As", "As", "Pt", "Pt", "Pt", "Pt", "Pt", "Pt", "Pt", "Pt", "Pt", "Pt", "Pt", "Pt", "Pt", "Pt", "Pt", "Pt", "Pt", "Pt", "Pt", "Pt", "Pt", "Pt", "Pt", "Pt", "Pt", "Pt", "Pt", "Pt", "Pt", "Pt", "Pt", "Pt", "Pt", "Pt", "Pt", "Pt", "Pt", "Pt", "Pt", "Pt", "Pt", "Pt", "Pt", "Pt", "Pt", "Pt", "Pt", "Pt", "Pt", "Pt", "Pt", "Pt", "Pt", "Pt", "Pt", "Pt", "Pt", "Pt", "Pt", "Pt"], "positions_A": [[-6.482, 4.059, 18.864], [-4.748, 5.203, 20.189], [-8.3, 7.194, 18.445], [-6.505, 8.151, 19.986], [-4.706, 7.212, 18.576], [-2.962, 8.222, 20.068], [-6.494, 10.335, 18.865], [-4.681, 11.279, 20.19], [-1.214, 7.214, 18.579], [0.547, 8.182, 20.19], [-2.961, 10.239, 18.579], [-1.248, 11.327, 19.987], [-4.804, 13.352, 18.864], [-2.907, 14.434, 19.987], [0.006, 0.017, 16.489], [-0.888, 4.597, 16.407], [-1.774, 2.028, 16.429], [-2.684, -0.519, 16.488], [-3.536, -3.066, 16.428], [-2.655, 6.668, 16.491], [-3.528, 4.086, 16.511], [-4.482, 1.529, 16.512], [-5.361, -1.013, 16.406], [-6.203, -3.583, 16.406], [-6.22, 3.633, 16.511], [-7.142, 1.038, 16.428], [-7.415, 2.569, 14.068], [-6.526, -2.055, 14.068], [-7.415, -4.624, 14.068], [-1.186, -1.028, 14.068], [-3.856, 5.651, 14.068], [-8.305, 0.0, 14.068], [-2.076, 3.596, 14.068], [-2.966, 1.028, 14.068], [-3.856, -1.541, 14.068], [-4.746, -4.11, 14.068], [-4.746, 3.082, 14.068], [-5.636, 0.514, 14.068], [-5.932, 2.055, 11.735], [-5.042, -2.569, 11.735], [-7.712, 4.11, 11.735], [-1.483, 7.706, 11.735], [-2.373, 5.138, 11.735], [-6.822, -0.514, 11.735], [-0.593, 3.082, 11.735], [-1.483, 0.514, 11.735], [-2.373, -2.055, 11.735], [-5.042, 4.624, 11.735], [-3.263, 2.569, 11.735], [-4.153, 0.0, 11.735], [-4.449, 1.541, 9.414], [-5.339, 6.165, 9.414], [-6.229, 3.596, 9.414], [-7.119, 1.028, 9.414], [-0.89, 4.624, 9.414], [-5.339, -1.028, 9.414], [-6.229, -3.596, 9.414], [0.0, 0.0, 9.414], [-2.67, 6.679, 9.414], [-3.559, 4.11, 9.414], [-1.78, 2.055, 9.414], [-2.67, -0.514, 9.414], [-2.966, 1.028, 7.069], [-3.856, 5.651, 7.069], [-4.746, 3.082, 7.069], [-5.636, 0.514, 7.069], [-6.526, -2.055, 7.069], [-3.856, -1.541, 7.069], [-6.526, 5.138, 7.069], [-7.415, 2.569, 7.069], [-8.305, 0.0, 7.069], [-2.076, 3.596, 7.069], [-7.415, -4.624, 7.069], [-2.966, 8.22, 7.069]]}}], "notes_on_the_results": {"notes": ["the sheet is chemically bound, by over 1 J/m², so mixed states may lie in its gap, and the barriers only say where the free sheet's edges would lie"]}, "run_times": ["starting structure from the learned potential PET-MAD, 2 runs (62 to 74 atoms): 42 to 45 s each on 16 vCPUs (AMD EPYC).", "r²SCAN+rVV10 relaxation in our DFT code, 2 runs (62 to 74 atoms): 240 to 288 s each on 16 vCPUs (AMD EPYC).", "r²SCAN+rVV10 single point in our DFT code (62 atoms): 408 s on 16 vCPUs (Intel Xeon).", "r²SCAN+rVV10 single points on the whole and its two parts in our DFT code, 2 runs (62 to 74 atoms): 179 to 199 s each on 16 vCPUs (AMD EPYC, Intel Xeon).", "r²SCAN+rVV10 single point in our DFT code (74 atoms): 289 s on 60 vCPUs (Intel Xeon)."]}